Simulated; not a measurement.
{"formula": "Sc2Rh4InAl", "space_group": "P4/mmm", "property": "surface energy and work function", "of": {"face": "(1 0 1)", "terminations": ["Rh, with 2 Sc at 0.87 Å beneath it as cut", "Rh, with InAl at 0.87 Å beneath it as cut"]}, "method": {"name": "r²SCAN on a slab", "program": "dft", "known_error": "In our r²SCAN tests, work functions were 0.2 eV too low on average and up to 0.7 (37 faces of 16 crystals), and five elements' mean surface energies within 21% of measurement; compounds' are untested."}, "notes": ["The surface stress is rough: in our test on one face of a metal, it went from 0.8 to 1.9 N/m with the mesh and the thickness.", "The cut parts a slightly buckled plane of atoms, and a face that ends in the whole plane can have very different values.", "The slab's two sides differ, so its energy and stress are their means, and any pair of numbers is in the order of the terminations.", "The slab is bare and stoichiometric. A learned potential (PET-OMat) chose its cut and starting positions, from which r²SCAN relaxed it, with its middle held. A reconstruction may have been missed, and no other thickness was tried."], "structure": {"cell": {"a": 4.437, "c": 6.322}, "sites": [["Sc", "1a", 0, 0, 0], ["Sc", "1d", 0.5, 0.5, 0.5], ["Rh", "4i", 0, 0.5, 0.2389], ["In", "1b", 0, 0, 0.5], ["Al", "1c", 0.5, 0.5, 0]], "relaxed_in": "r²SCAN", "starting_structure": "a calculated one from the Open Quantum Materials Database", "slab": {"atoms": 24, "thickness_A": 10.9, "surface_cell": {"a": 4.44, "b": 7.72, "gamma": 90.0}}}, "values": {"mean_surface_energy_J_per_m2": 2.13, "work_function_eV": [3.59, 4.66], "mean_tensile_surface_stress_averaged_over_directions_N_per_m": 1.8, "outer_atoms_move_out_from_slab_middle_A": [{"Rh": -0.33}, {"Rh": -0.29}]}, "ground_state": {"method": "r²SCAN", "program": "dft", "energy_above_hull_meV_per_atom": 7, "magnetic_order": "none"}, "notes_on_the_results": {"notes": ["The cut breaks 17.5 Sc–Rh (2.68 to 2.77 Å), 11.7 Rh–In (2.77 Å), 11.7 Rh–Rh (3.14 Å), 8.8 Sc–Al (3.14 to 3.16 Å), 8.8 Sc–In (3.14 to 3.16 Å) and 5.8 Rh–Al (2.68 Å) bonds per nm², for the two new faces together.", "Another cut of this face gives 2.08 J/m²."]}, "run_times": {"this_property": ["The learned potential PET-OMat, first guess at the structure, which DFT may not use (8 atoms): 7 s on 4 vCPUs (Intel Xeon).", "The learned potential PET-OMat, screening and relaxations of candidate slabs, 4 runs (at most 112 atoms): from 26 s (1 face) to 2.0 min (13 faces) on 16 vCPUs (AMD EPYC), summing to 3.5 min.", "r²SCAN relaxation in a fixed cell, 5 runs (cell with vacuum): from 18 s (16 atoms, 81 k-points, 4 steps) to 90 s (48 atoms, 25 k-points, 5 steps) on 16 vCPUs (Intel Xeon), summing to 4.2 min.", "r²SCAN single point, 6 runs: from 20 s (16 atoms, 891 k-points) to 59 s (48 atoms, 49 k-points, cell with vacuum) on 16 vCPUs, summing to 3.6 min.", "r²SCAN single point, 4 runs: from 19 s (8 atoms, 1,859 k-points) to 83 s (8 atoms, 1,638 k-points) on 4 vCPUs (Intel Xeon), summing to 3.4 min.", "Together these used 3.3 vCPU-hours.", "These runs were for 5 cuts of its faces together."]}}